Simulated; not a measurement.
{"formula": "RbGaCr2O8", "space_group": "C2/m", "property": "point defect", "of": {"defect": "P on Cr's site"}, "method": {"name": "HSE06 supercell at one k-point, with the atoms held where r²SCAN left them after a search in PBEsol, and corrected for its size", "program": "VASP 6.6.1, with our DFT code for the band gap and the permittivities, and pydefect 0.10.1 for the correction"}, "notes": ["Charges from +1 to −1 were calculated, in a supercell of 48 atoms whose images lie 9.7 Å apart. There, at one mean-value k-point, away from Γ, VASP relaxed ten defect structures with PBEsol, and then, with r²SCAN, the best at each charge that the defect held. A relaxation stops, often at its first step in the second functional, once it is predicted to gain under 4 meV more in the first or 8 meV in the second, and that gain is counted. One that runs out of steps may have up to 50 meV left. The size correction (after Kumagai and Oba) uses a static permittivity of 5.4 to 9.1 by axis.", "This P has no valence electron left to give once the defect's charge is −1, so at +1 the further holes are on the host's atoms. Only the nearest neighbours are listed, so longer bonds may be left out.", "The remaining notes are on the crystal's structure and ground state.", "In a chromate or an alkali metal's vanadate, the gap in r²SCAN can be too wide, as four were by 15 to 23% in our tests."], "caution": "Some of these results are doubtful; see the notes after them.", "structure": {"cell": {"a": 8.59, "b": 5.442, "c": 8.035, "beta": 95.94}, "sites": [["Rb", "2a", 0, 0, 0], ["Ga", "2c", 0, 0, 0.5], ["Cr", "4i", 0.3771, 0, 0.695], ["O", "4i", 0.2278, 0, 0.5518], ["O", "4i", 0.3231, 0, 0.8794], ["O", "8j", 0.0159, 0.2491, 0.327]], "relaxed_in": "r²SCAN", "starting_structure": "a calculated one from the Materials Cloud three-dimensional crystals database, as copied in the data set Massive Atomic Diversity"}, "values": {"host_band_gap_eV": 3.76, "stable_charges": [1, 0, -1], "transition_levels": [{"charges": "+1/0", "above_valence_band_eV": 0.14, "below_conduction_band_eV": 3.63}, {"charges": "0/-1", "above_valence_band_eV": 1.47, "below_conduction_band_eV": 2.29}]}, "ground_state": {"method": "r²SCAN", "program": "our DFT code", "energy_above_hull_meV_per_atom": 0, "magnetic_order": "none"}, "notes_on_the_results": {"notes": ["VASP then ran HSE06 on three of the defect's structures and on the perfect cell, with the atoms held. Those are the states that were stable in r²SCAN or might become so, and the hybrid hasn't tested any other charge. The valence-band top is the perfect cell's highest level, moved by r²SCAN's step from its k-point to the true top, and the gap of 3.8 eV is HSE06's by our DFT code.", "As the Fermi level rises through the gap, the defect's charge goes from +1 to 0, then −1. (+1/0) lies 0.14 eV above the valence-band top and 3.63 eV below the conduction-band bottom. (0/−1) lies 1.47 eV above the valence-band top and 2.29 eV below the conduction-band bottom.", "Counting from the valence-band top, the study from r²SCAN's energies, in the same gap, has (0/−1) at 1.55 eV.", "At a charge of −1, it has 4 O at 1.50 to 1.56 Å, where Cr had 4 O at 1.60 to 1.67 Å. At a charge of 0, with one unpaired electron and 54% of the atoms' spin on one O, it has 4 O at 1.51 to 1.55 Å, where Cr had 4 O at 1.60 to 1.67 Å. At a charge of +1, it has 4 O at 1.48 to 1.61 Å, where Cr had 4 O at 1.60 to 1.67 Å, and lies 0.3 Å off the site, and one O atom has moved 0.7 Å off its site, and two O have formed a bond of 1.58 Å.", "At a charge of 0, HSE06 leaves a force of 1.7 eV/Å, net of any in the perfect cell, on an atom, so that state might gain up to some tenths of an eV by relaxing.", "In the study in r²SCAN, the last hole at a charge of +1 is bound hardly more deeply, if at all, than one that traps itself in the perfect crystal, which gains 0.38 eV with its self-interaction avoided. So it may belong or pass to the host, and that charge may not be stable. In such a compound of Cr, HSE06's gap may be too wide as well as too narrow, and the levels' depths err with it."], "on_the_method": {"known_error": "Only two deep acceptors' levels were checked, which were 0.06 and 0.13 eV deeper than measured."}}, "run_times": {"this_property": ["Our DFT code, r²SCAN single point (12 atoms, 48 k-points): 9 s on 4 vCPUs (Intel Xeon).", "Our DFT code, HSE06 single point with band energies (12 atoms, 63 k-points, bands at 5 k-points): 86 s on 16 vCPUs (AMD EPYC).", "Our DFT code, r²SCAN single point with band energies (12 atoms, 108 k-points, bands at 4 k-points): 12 s on 4 vCPUs (Intel Xeon).", "Our DFT code, r²SCAN DFPT Γ-point phonons, permittivity and Born charges with their ground state (12 atoms, 96 k-points, further k-points of its own for the field's response): 29 s on 16 vCPUs (AMD EPYC).", "pydefect, finite-size charge corrections, 11 runs: 2 s each on 4 vCPUs (AMD EPYC), summing to 22 s.", "Its runs, timed or not, include those on the perfect crystal, and the semilocal search for the defect's structures."]}}